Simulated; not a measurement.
{"formula": "Mn5Si3", "space_group": "P6_3/mcm", "property": "relaxed structure and ground state", "method": {"name": "rev-vdW-DF2", "program": "VASP 6.6.1", "in_general": "The crystal is relaxed with density functional theory in VASP, a plane-wave PAW code, using rev-vdW-DF2, a nonlocal van der Waals functional, with spin. DFT starts from a learned potential's guess (PET-MAD or PET-OMat) where that lies near the starting structure, and from the starting structure too where the guess goes far. A few collinear magnetic orders are tried wherever a moment survives, and the relaxation keeps the starting symmetry unless such an order lowers it. All this is at 0 K, for perfectly ordered crystals, without zero-point energy, spin–orbit coupling or a Hubbard U. VASP gives the energies, forces and stresses, and our own optimiser moves the atoms and the cell, with the stress corrected for the finite cutoff.", "caveats": ["This functional's exchange is a GGA's, which makes a magnetic insulator's gap far too narrow, or closes it. In our test rev-vdW-DF2 gave NiCl₂ 1.0 eV, where HSE06 gave 4.2."]}, "notes": ["This functional's exchange is a GGA's, which makes a magnetic insulator's gap far too narrow, or closes it. In our test rev-vdW-DF2 gave NiCl₂ 1.0 eV, where HSE06 gave 4.2."], "values": {"volume_Å3_per_atom": 11.33, "density_g_per_cm3": 6.57, "formation_energy_eV_per_atom": -0.34, "band_gap_eV": 0.0, "magnetic_order": "ferrimagnetic", "net_spin_moment_μB_per_formula_unit": 1.33, "largest_atomic_spin_moment_μB": 2.36}, "structure": {"cell": {"a": 6.74, "c": 4.609}, "sites": [["Mn", "4d", "1/3", "2/3", 0], ["Mn", "6g", 0.2337, 0, 0.25], ["Si", "6g", 0.6036, 0, 0.25]], "relaxed_in": "rev-vdW-DF2", "starting_structure": "a measured one from the Crystallography Open Database", "before_relaxation": {"space_group": "P6_3/mcm", "cell": {"a": 6.91, "c": 4.814}, "sites": [["Mn", "4d", "1/3", "2/3", 0], ["Mn", "6g", 0.2358, 0, 0.25], ["Si", "6g", 0.5992, 0, 0.25]]}}, "measured": ["Measured at an unlisted temperature: a = 6.910 Å and c = 4.814 Å (Acta Chemica Scandinavica, 1960; COD 9016260). The relaxed volume is 8.9% smaller. In the measured cell, the relaxed fractional coordinates put every atom within 0.03 Å of its measured place."], "notes_on_the_results": {"notes": ["Relaxed Mn₅Si₃: space group P6_3/mcm, 16 atoms in the primitive cell, 11.33 Å³ per atom, 6.57 g/cm³", "Neighbours: Mn1 has 8 Mn (2 at 2.30 and 6 at 2.89 Å) and 6 Si at 2.37 Å. Mn2 has 5 Si (2 at 2.33, 1 at 2.49 and 2 at 2.55 Å) and 10 Mn (2 at 2.73, 4 at 2.79 and 4 at 2.89 Å). Si has 9 Mn at 2.33 to 2.55 Å and 2 Si at 2.69 Å.", "Formation energy: −0.340 eV per atom, from antiferromagnetic γ-Mn (space group I4/mmm, not its usual form) and Si (space group Fd-3m).", "Magnetism: ferrimagnetic, with a net moment of 1.33 μB per formula unit (μ₀M = 0.171 T). Spins are opposed in 2/3 of the Mn2–Mn2 pairs at 2.73 Å and in 2/3 at 2.79 Å. The moments within atomic spheres, whose radii are about 0.4 of each atom's shortest bond and so grow with it, are Mn1 0.22; Mn2 2.36 and −0.75 μB.", "This is the lowest state found from 19 collinear starts. On the structure relaxed from parallel spins, rougher runs with fewer k-points give the states these energies in meV per magnetic atom, by the share of pairs that are opposed: 2/3 of Mn2–Mn2 at 2.75 Å and 2/3 at 2.78 Å (1.0 to 1.4 μB on only 3/5 of the Mn), −18.2; 2/3 of Mn2–Mn2 at 2.75 Å and half at 2.78 Å (0.9 to 1.2 μB on only 3/5 of the Mn), −6.9; none of Mn2–Mn2 at 2.75 Å and all at 2.78 Å (0.7 μB on only 3/5 of the Mn), −2.6; no moments, 0. With each relaxed and with the full k-points, the best other state whose large spins aren't parallel (2/3 of Mn2–Mn2 at 2.75 Å, half at 2.78 Å and 1/6 of Mn1–Mn2 at 2.86 Å) lies 13.3 meV per magnetic atom higher. The list leaves out further states, from −0.6 up. The atoms that count as magnetic here are 3/5 of the Mn.", "This order strains the crystal by up to 0.7% and shifts atoms by up to 0.08 Å, which is averaged out in the structure above.", "Band gap (rev-vdW-DF2): none, so it is a metal. The density of states at the Fermi level, averaged over about 0.1 eV, is 1.01 per eV per atom. Its spin polarisation is 3%, in favour of the minority spin."]}, "run_times": {"this_calculation": ["VASP, rev-vdW-DF2 single point, 27 runs: from 53 s (16 atoms, 200 k-points, light settings) to 91 min (32 atoms, 180 k-points, spin-polarised) on 32 vCPUs, summing to 5.2 h.", "The learned potential PET-OMat, finite-difference Hessian to precondition DFT's relaxation, 6 runs: from 9 s (16 atoms) to 14 s (32 atoms) on 4 vCPUs, summing to 63 s.", "VASP, rev-vdW-DF2 relaxation, 6 runs (spin-polarised): from 28 min (16 atoms, 175 k-points, 6 steps) to 2.2 h (32 atoms, 72 k-points, 5 steps) on 32 vCPUs, summing to 5.0 h.", "VASP, rev-vdW-DF2 single point with band energies (16 atoms, 360 k-points, bands at 137 k-points, spin-polarised): 14 min on 32 vCPUs (AMD EPYC).", "Together these used 332 vCPU-hours."]}}